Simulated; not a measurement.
{"formula": "Ti3Pd2Zn", "space_group": "P4mm", "property": "electric field gradients and quadrupole couplings", "method": {"name": "r²SCAN", "program": "our DFT code", "known_error": "In our tests on 74 crystals, none a known magnet or with a U, 83 quadrupole couplings lay typically 10% from the measured ones, but small ones can be far off, and in four salts with nearly degenerate d orbitals Fe's Mössbauer splittings were mostly 1.6 to 3 times too large."}, "notes": ["The gradients are for atoms at rest. Vzz is the tensor's principal value of largest size. A coupling is the size of eQVzz/h, for the isotope's tabulated quadrupole moment Q (Stone, IAEA, INDC(NDS)-0833, 2021). A site's number counts its element's sites in the structure's order.", "The gradients are those of the magnetic state, whose order, uneven filling of the orbitals or slight distortion can give a site a gradient or an asymmetry that the structure's symmetry forbids. Where it makes a site's atoms differ, the largest is given. An NQR line leaves out the hyperfine field of that order, which would split it.", "The remaining notes are on the crystal's structure and ground state.", "r²SCAN can give a metal moments that are too large, or that the real one lacks, and can choose the wrong order."], "caution": "Some of these results are doubtful; see the notes after them.", "structure": {"cell": {"a": 3.093, "c": 9.721}, "sites": [["Ti", "1a", 0, 0, 0], ["Ti", "1a", 0, 0, 0.3423], ["Ti", "1b", 0.5, 0.5, 0.5214], ["Pd", "1a", 0, 0, 0.6809], ["Pd", "1b", 0.5, 0.5, 0.1776], ["Zn", "1b", 0.5, 0.5, 0.8324]], "relaxed_in": "r²SCAN", "starting_structure": "a calculated one from the Open Quantum Materials Database"}, "values": {"sites": {"Ti1": {"Vzz_1e21_V_per_m2": 0.9, "asymmetry": 0.0, "isotope": "49Ti", "quadrupole_coupling_size_MHz": 5.38, "highest_NQR_line_MHz": 1.15}, "Ti2": {"Vzz_1e21_V_per_m2": 1.54, "asymmetry": 0.0, "isotope": "49Ti", "quadrupole_coupling_size_MHz": 9.19, "highest_NQR_line_MHz": 1.97}, "Ti3": {"Vzz_1e21_V_per_m2": 2.58, "asymmetry": 0.0, "isotope": "49Ti", "quadrupole_coupling_size_MHz": 15.4, "highest_NQR_line_MHz": 3.3}, "Pd1": {"Vzz_1e21_V_per_m2": -5.66, "asymmetry": 0.0, "isotope": "105Pd", "quadrupole_coupling_size_MHz": 90.4, "highest_NQR_line_MHz": 27.1}, "Pd2": {"Vzz_1e21_V_per_m2": -5.55, "asymmetry": 0.0, "isotope": "105Pd", "quadrupole_coupling_size_MHz": 88.6, "highest_NQR_line_MHz": 26.6}, "Zn": {"Vzz_1e21_V_per_m2": -0.32, "asymmetry": 0.0, "Vzz_axis": "along c", "isotope": "67Zn", "quadrupole_coupling_size_MHz": 0.939, "highest_NQR_line_MHz": 0.282}}}, "ground_state": {"method": "r²SCAN", "program": "our DFT code", "energy_above_hull_meV_per_atom": 30, "magnetic_order": "ferromagnetic", "kind_of_order_is_decided_in_this_method": false}, "notes_on_the_results": {"notes": ["The gradient at Pd1 and Pd2 is what is left of large parts that cancel. In our repeats of gradients over 0.3 × 10²¹ V/m² that passed our other checks, our DFT code's and VASP's sizes differed by over a quarter at 3 of 36 sites of Pd and 12 of 55 of Pt.", "At Ti1, Ti2, Ti3, Pd1 and Pd2, a coarser mesh of k-points may change the gradient by up to a quarter, or by 0.04 × 10²¹ V/m² where it is small.", "The remaining notes are on the crystal's structure and ground state.", "The magnetic order is undecided, since the lowest states are too close to rank with confidence."]}, "run_times": {"this_property": ["Our DFT code, r²SCAN single point with electric field gradients, 2 runs (6 atoms, spin-polarised): 35 s (2,048 k-points) and 65 s (4,056 k-points) on 16 vCPUs (AMD EPYC)."]}}